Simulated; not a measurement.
{"formula": "Y6FeBi2", "space_group": "P-62m", "property": "magnetic ground state among collinear orders", "method": {"name": "r²SCAN+rVV10", "program": "dft", "known_error": "On metals of V to Ni other than oxides and halides in our tests, it told rightly whether a magnet has a net moment or is an antiferromagnet in 82 of 96, made strong magnets' net moments 14% too large on average, and gave moments to 13 of 22 that have no magnetic order. Its competing phases and elements may have used any of our builds. Put on one zero, their energies agreed within 0.13 meV per atom in nine of ten, but about one magnetic run in fifty ended in another state."}, "notes": ["The moments are spins alone, and a site's is that within a sphere whose radius is about 0.4 of its atom's shortest bond.", "A label such as Y1 counts that element's sites, in the structure's order.", "The values with spin–orbit coupling rest on a further run, with no atom moved and the spins started along c. All the others leave it out.", "Moments that are too large can reverse the polarisation's sign, as they do in iron.", "r²SCAN puts the magnetic metals Cr, Fe and Co too low in energy beside many of their compounds, so one that has been made can seem unstable, most of all where that element is among its competing phases.", "In our tests, without rVV10, r²SCAN made most magnetic metals' net moments too large, a few by over half. A weak moment can be several times too large, and even a large one may not be real."], "caution": "Some of these results are doubtful; see the notes after them.", "values": {"magnetic_order": "ferrimagnetic", "kind_of_order_is_decided_in_this_method": true, "net_moment_μB_per_formula_unit": 0.46, "magnetisation_T": 0.021, "site_moments_μB": {"Y1": [0.34, 0.3, 0.01], "Y2": [0.3, 0.17], "Fe": -2.77}, "spin_polarisation_at_fermi_level_percent": -3, "with_spin_orbit": {"sizes_of_spin_moments_μB": {"Y": {"from": 0.01, "to": 0.36}, "Fe": 2.76}, "net_spin_moment_μB_per_formula_unit": 0.58}, "without_it_on_the_same_k_points": {"sizes_of_spin_moments_μB": {"Y": {"from": 0.01, "to": 0.36}, "Fe": 2.76}, "net_spin_moment_μB_per_formula_unit": 0.58}, "list_of_orders_from_another_structure_or_filling": [{"order": "spins opposed in none of the Fe–Fe pairs at 4.19 Å and 1/3 at 8.35 Å", "energy_meV_per_magnetic_atom": -3.4}, {"order": "parallel spins on Fe", "energy_meV_per_magnetic_atom": 0}, {"order": "spins opposed in none of the Fe–Fe pairs at 4.19 Å and 2/3 at 8.35 Å", "energy_meV_per_magnetic_atom": 22}, {"order": "spins opposed in all of the Fe–Fe pairs at 4.19 Å and 2/3 at 8.35 Å", "energy_meV_per_magnetic_atom": 108}]}, "structure": {"cell": {"a": 8.318, "c": 4.22}, "sites": [["Y", "3f", 0.4011, 0, 0], ["Y", "3g", 0.7647, 0, 0.5], ["Fe", "1a", 0, 0, 0], ["Bi", "2d", "1/3", "2/3", 0.5]], "relaxed_in": "r²SCAN+rVV10", "starting_structure": "a calculated one from the Materials Project"}, "ground_state": {"method": "r²SCAN+rVV10", "program": "dft", "energy_above_hull_meV_per_atom": 15}, "notes_on_the_results": {"notes": ["By their coarse meshes of k-points, the list's energies can be several meV off.", "The runs in the list of orders had another structure, spin state or filling of the orbitals than the ground state, so their energies don't measure the coupling of its spins.", "The polarisation is averaged over about 0.1 eV, and is negative since it favours the minority spin.", "The sites' moments are largely cancelled by an opposed spin that is spread over the other atoms and between them.", "This is the lowest state found from six collinear starts. The list's distances and energies, per Fe, are from rougher runs with fewer k-points, on the structure to which parallel spins first relaxed. With the two compared states relaxed and with the full k-points, the best other state of short period whose large spins aren't parallel (spins opposed in none of the pairs at 4.19 Å and 2/3 at 8.35 Å) lies 44 meV per Fe higher. An order that turns over less often, as with two layers up and two down, or unevenly, as with one spin in four, lies closer to parallel spins, at +19.2 meV per Fe with the full k-points, but isn't counted as the best other state. The list leaves out further states, from +110 up.", "Parallel spins gain 36 meV per Fe by a distortion that changes the crystal's symmetry, to which an opposed order led, and the comparison allows for that.", "A distortion to a lower symmetry shifts atoms by up to 0.06 Å, which is averaged out in the structure that is given."]}}